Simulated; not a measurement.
{"formula": "KFePaO5", "space_group": "C2/c", "property": "relaxed structure and formation energy", "method": {"name": "r²SCAN+U (U = 2.5 eV on Fe)", "program": "dft", "known_error": "On oxides and halides with a U in our tests, it missed measured formation enthalpies by 0.03 eV per atom and volumes by 1% on average."}, "notes": ["A learned potential took the relaxation's first steps, and DFT finished it. No distortion of lower symmetry was looked for, except any that an order of spins or orbitals brings, so the crystal may be unstable against one.", "The values with spin–orbit coupling rest on a further run, with no atom moved and the spins started along c. All the others leave it out. With Pa to Cm we haven't tested the coupling's effect on the formation energy against measurement, and it can differ much between functionals and between programs.", "The hull is built from a list of measured and predicted phases of these elements, in the same method. Most of those were relaxed by a learned potential and then loosely by DFT, which in a few left the potential's cell as it was.", "The energies of the metals with a U, and of O₂, F₂ and Cl₂, each have a shift that is fitted to measured formation enthalpies.", "A label such as O1 counts that element's sites, in the structure's order.", "The formation energy is relative to bcc K, Fe's fitted energy, tetragonal Pa and O₂'s fitted energy.", "Our list of phases has no other structure of this formula, so none was compared.", "Few compounds of Pa have been made, so a missing competing phase is likelier than usual.", "Protactinium has no stable isotope, so this crystal is radioactive.", "Its gap is called direct or indirect in the zone of the magnetic cell, which is twice as large as the crystal's primitive cell and folds its bands.", "Its band edges weren't searched for again with spin–orbit coupling, so its gap with that may be too wide. Its two gaps alone don't show whether spin–orbit coupling has inverted the bands.", "In our tests on oxides, the gap in r²SCAN with a U missed measured ones by 0.5 eV on average, and was about as often too wide as too narrow.", "With spin–orbit coupling a gap in r²SCAN+U is usually too narrow, unless the bands are inverted, so it needn't be nearer the real one than the gap without.", "r²SCAN+U can choose the wrong magnetic order, or give one to a crystal that really has none."], "caution": "Some of these results are doubtful; see the notes after them.", "values": {"formation_energy_eV_per_atom": -2.544, "energy_above_hull_meV_per_atom": 148, "band_gap_eV": 0.5, "gap_is_direct": false, "least_direct_gap_eV": 0.55, "density_g_per_cm3": 5.05, "volume_Å3_per_atom": 16.7, "magnetic_order": "antiferromagnetic", "kind_of_order_is_decided_in_this_method": true, "net_moment_μB_per_formula_unit": 0.0, "formation_energy_with_spin_orbit_eV_per_atom": -2.562, "band_gap_with_spin_orbit_eV": 0.34, "dimensions_of_bonding": 3, "is_polar": false, "nearest_neighbours_Å": {"Fe–O": 1.79, "Pa–O": 2.12, "K–O": 2.58}, "neighbours": {"K": "7 O at 2.58 to 3.09 Å", "Fe": "4 O (2 at 1.79 and 2 at 1.81 Å) [FeO₄ tetrahedron, angles 98 to 127°]", "Pa": "6 O (2 at 2.12, 2 at 2.18 and 2 at 2.20 Å) [PaO₆ octahedron]", "O1": "2 Pa at 2.12 Å (138° apart) and 1 K at 2.58 Å", "O2": "1 Fe at 1.81 Å, 1 Pa at 2.20 Å and 2 K at 2.86 and 3.09 Å", "O3": "1 Fe at 1.79 Å, 1 Pa at 2.18 Å and 1 K at 2.70 Å"}, "shortest_distances_of_other_pairs_Å": {"K–Fe": 3.51, "Fe–Pa": 3.68, "K–Pa": 3.76, "Pa–Pa": 3.96}, "lowest_mixture_of_other_formulas": [{"formula": "KPaO3", "space_group": "Pm-3m", "share_of_atoms": 0.625, "formation_energy_eV_per_atom": -3.456, "structure_is_from": "the Materials Project"}, {"formula": "Fe2O3", "space_group": "R-3c", "share_of_atoms": 0.312, "formation_energy_eV_per_atom": -1.703, "structure_is_from": "the Materials Project"}, {"formula": "O2", "share_of_atoms": 0.062}], "energy_above_that_mixture_meV_per_atom": 148}, "structure": {"cell": {"a": 7.854, "b": 9.955, "c": 7.913, "beta": 120.26}, "sites": [["K", "4e", 0, 0.3361, 0.25], ["Fe", "4e", 0, 0.6886, 0.25], ["Pa", "4a", 0, 0, 0], ["O", "4e", 0, 0.077, 0.25], ["O", "8f", 0.0953, 0.1989, 0.6383], ["O", "8f", 0.1976, 0.4296, 0.8737]], "relaxed_in": "r²SCAN+U (U = 2.5 eV on Fe)", "before_relaxation": {"source": "a calculated one from the Alexandria database", "space_group": "C2/c", "cell": {"a": 7.565, "b": 9.904, "c": 8.158, "beta": 115.83}, "sites": [["K", "4e", 0, 0.3318, 0.25], ["Fe", "4e", 0, 0.6869, 0.25], ["Pa", "4a", 0, 0, 0], ["O", "4e", 0, 0.066, 0.25], ["O", "8f", 0.0828, 0.2018, 0.6107], ["O", "8f", 0.1988, 0.432, 0.8921]]}}, "notes_on_the_results": {"notes": ["Through its 4 O, Fe shares corners with 4 Pa. Through its 6 O, Pa shares corners with 4 Fe and 2 Pa (Pa–O–Pa 138°). That count leaves out K.", "Occupations of the d shells' natural orbitals, out of 1 for each spin, with U = 2.5 eV on Fe: Fe, majority 0.99 × 4, 0.71 and minority 0.34, 0.25 × 2, 0.19, 0.16.", "The electrons with a U may settle in several states, and this is the lowest that a search found in this cell."]}, "run_times": {"relaxation_and_ground_state": ["The learned potential PET-OMat, first guess at the structure, which DFT may not use (16 atoms): 10 s on 4 vCPUs (AMD EPYC).", "r²SCAN+U single point, 10 runs: from 24 s to 95 s (both of those: 16 atoms, 48 k-points, spin-polarised, light settings) on 4 vCPUs (Intel Xeon), summing to 7.1 min.", "r²SCAN+U single point, 18 runs (spin-polarised): from 21 s (32 atoms, 24 k-points, light settings) to 1.8 min (32 atoms, 72 k-points) on 16 vCPUs (Intel Xeon), summing to 13 min.", "r²SCAN+U search for the lowest filling of the orbitals, 2 runs (spin-polarised, light settings): 37 s (32 atoms, 8 k-points) and 1.7 min (16 atoms, 12 k-points) on 4 vCPUs (Intel Xeon).", "r²SCAN+U relaxation, 2 runs (16 atoms, spin-polarised): 57 s (84 k-points, 2 steps) and 9.7 min (180 k-points, 15 steps) on 16 vCPUs (Intel Xeon).", "r²SCAN+U single point with band energies, 4 runs (32 atoms, spin-polarised): from 54 s (24 k-points, bands at 12 k-points) to 2.8 min (72 k-points, bands at 103 k-points) on 16 vCPUs (Intel Xeon), summing to 6.8 min.", "r²SCAN+U+SOC single point with band energies (32 atoms, 24 k-points, bands at 12 k-points): 10 min on 16 vCPUs (Intel Xeon).", "Together these used 11 vCPU-hours."]}}